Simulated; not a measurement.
{"formula": "La3Pt4As4", "space_group": "Immm", "property": "Bader charges", "method": {"name": "r²SCAN, with Bader's analysis of the density", "program": "our DFT code", "known_error": "In our tests on over 100 crystals, our DFT code's and VASP's mean charges of an element differed by 0.01 e in the median, and by about 0.3 e at most, in perchlorates, where our DFT code's match a calculation with all the electrons."}, "notes": ["Sites are numbered by element in the order of the structure's list, and are given only where an element's atoms differ by 0.05 e or more.", "A Bader charge is not an oxidation state: in a salt it's usually smaller, and in an alloy it also counts how the atoms share the space.", "Our own script averages the atoms' charges, and gives any maximum of the density on a bond between two like atoms of a non-metal or metalloid to those atoms.", "Electrons between the atoms, as in an electride, count as an atom's unless the density has a maximum there.", "The values leave out spin–orbit coupling."], "structure": {"cell": {"a": 4.287, "b": 4.378, "c": 25.111}, "sites": [["La", "2a", 0, 0, 0], ["La", "4j", 0.5, 0, 0.3491], ["Pt", "4i", 0, 0, 0.2545], ["Pt", "4j", 0.5, 0, 0.0949], ["As", "4i", 0, 0, 0.4481], ["As", "4j", 0.5, 0, 0.1939]], "relaxed_in": "r²SCAN", "starting_structure": "a calculated one from the Alexandria database"}, "values": {"mean_charges_e": {"La": 1.66, "Pt": -0.85, "As": -0.39}, "charges_of_unlike_sites_e": {"Pt1": -0.64, "Pt2": -1.07, "As1": -0.6, "As2": -0.18}, "mean_basin_volumes_Å3": {"La": 21.3, "Pt": 22.8, "As": 20.1}}, "ground_state": {"method": "r²SCAN", "program": "our DFT code", "energy_above_hull_meV_per_atom": 103, "magnetic_order": "none"}, "run_times": {"this_property": ["Our DFT code, r²SCAN single point with Bader charges (11 atoms, 400 k-points): 92 s on 4 vCPUs (Intel Xeon)."]}}